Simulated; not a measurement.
{"formula": "InP", "space_group": "F-43m", "property": "point defect", "of": {"defect": "In on P's site"}, "method": {"name": "r²SCAN+rVV10 supercell at one k-point, searched from several starting structures in PBEsol, corrected for its size, and set against HSE06's band edges, with the energies of the states that are stable or nearly so from a larger supercell of 128 atoms", "program": "VASP 6.6.1, with our DFT code for the band edges and the permittivity, and pydefect 0.10.1 for the correction", "known_error": "This sort of defect wasn't checked systematically, but donors' levels deeper than 0.1 eV were 0.4 eV from measured ones on average, and anion vacancies' 0.6 eV; formation energies were 0.5 eV off for Schottky and Frenkel pairs, nearly all in halides, and a like calculation of neutral oxygen vacancies was 0.8 eV off; those tests had no larger supercell."}, "notes": ["Charges from +2 to −2 were calculated, in a supercell of 54 atoms whose images lie 12.5 Å apart. There, at one mean-value k-point, away from Γ, VASP relaxed 14 defect structures with PBEsol, and then, with r²SCAN+rVV10, the best at each charge that the defect held. A relaxation stops, often at its first step in the second functional, once it is predicted to gain under 4 meV more in the first or 8 meV in the second, and that gain is counted. One that runs out of steps may have up to 50 meV left. The size correction (after Kumagai and Oba) uses a static permittivity of 12.5.", "Only the nearest neighbours are listed, so longer bonds may be left out."], "caution": "Some of these results are doubtful; see the notes after them.", "structure": {"cell": {"a": 5.886}, "sites": [["In", "4a", 0, 0, 0], ["P", "4c", 0.25, 0.25, 0.25]], "relaxed_in": "r²SCAN+rVV10", "starting_structure": "a measured one from the Crystallography Open Database"}, "values": {"host_band_gap_eV": 1.42, "stable_charges": [2, 1, 0, -1], "transition_levels": [{"charges": "+2/+1", "above_valence_band_eV": 0.27, "below_conduction_band_eV": 1.14}, {"charges": "+1/0", "above_valence_band_eV": 0.64, "below_conduction_band_eV": 0.78}, {"charges": "0/-1", "above_valence_band_eV": 0.99, "below_conduction_band_eV": 0.43}], "formation_energy_with_fermi_level_at_valence_band_top_eV": {"+2": 1.35, "+1": 1.62, "0": 2.26, "-1": 3.25, "-2": 4.74}, "formation_energy_with_fermi_level_in_mid_gap_eV": 2.26, "growth_for_these_energies": {"favours_the_defect": "most", "chemical_potentials_from_elements_at_0_K_eV": {"In": 0.0, "P": -0.7}, "in_equilibrium_with": ["elemental In"]}, "opposite_growth": {"chemical_potentials_from_elements_at_0_K_eV": {"In": -0.7, "P": 0.0}, "in_equilibrium_with": ["elemental P"], "adds_to_formation_energy_eV": 1.41}, "unpaired_electrons": {"+2": 0, "+1": 1, "0": 0, "-1": 1}, "capture_of_a_carrier": {"charge_before": 1, "captures": "electron", "zero_phonon_line_eV": 0.78, "relaxation_energy_eV": 0.26, "mean_phonon_energy_meV": 19, "huang_rhys_factor": 13.9, "classical_barrier_to_nonradiative_capture_eV": 0.26, "emission_peak_if_radiative_eV": 0.52, "emission_width_at_300_K_eV": 0.28}}, "ground_state": {"method": "r²SCAN+rVV10", "program": "our DFT code", "energy_above_hull_meV_per_atom": 0, "magnetic_order": "none"}, "notes_on_the_results": {"notes": ["Aligned by the mean electrostatic potential, HSE06's valence-band top lies 0.23 eV below r²SCAN+rVV10's, and its conduction-band bottom 0.12 eV above r²SCAN+rVV10's, whose gap is 1.06 eV with the supercell's settings. Unless it is said below, a deep level stays put while those edges move, so its depth changes by that edge's shift.", "With r²SCAN+rVV10, VASP also relaxed the states that are stable or nearly so in a larger supercell, of 128 atoms whose images lie 16.6 Å apart, and corrected them likewise. That changed their energies by +0.21 eV at +2, +0.18 eV at +1, +0.11 eV at 0, −0.02 eV at −1, −0.01 eV at −1 with the hole trapped and −0.21 eV at −2. The results include those changes, while the structures, the relaxation that follows a capture and any other state's energy are the first cell's. Counting from the valence-band top, the first cell alone gave (+2/+1) at 0.30 eV; (+1/0) at 0.71 eV; (0/−1) unsettled at 1.11 eV. A still larger cell might move (0/−1) and the formation energy by up to as much again, either way.", "At a charge of −1, with one unpaired electron and 78% of the atoms' spin on three In and two P, it has 4 In at 2.64 to 2.71 Å, where P had 4 In at 2.55 Å. At a charge of 0, it has 4 In at 2.65 to 2.81 Å, where P had 4 In at 2.55 Å. At a charge of +1, with one unpaired electron, it has 4 In at 2.69 to 2.92 Å, where P had 4 In at 2.55 Å. At a charge of +2, it has 4 In at 2.72 to 3.07 Å, where P had 4 In at 2.55 Å.", "At a charge of +1 the defect can capture an electron from the conduction-band bottom, which frees 0.78 eV. The atoms then move, by 4.1 amu^½ Å in mass-weighted distance, and give 0.26 eV to phonons, so the emission peaks at 0.52 eV. Of that relaxation, 0.04 eV is the correction for the cell's size, mostly for the ions' polarisation beyond it. The motion and its forces are only those within the cell. By the forces that set off that motion, the phonons' mean energy is 19 meV, and so the Huang–Rhys factor is 14. That makes the band 0.16 eV wide at half its height in the cold, and 0.28 eV at 300 K. The two states' parabolas cross 0.26 eV up, which is the classical barrier to capture without light. Any error in HSE06's gap passes into these energies. Stiff modes rule the phonons' mean energy, so the Huang–Rhys factor is a lower bound. In our tests in GaN, this method's emission peaks were 0.15 to 0.9 eV too low.", "That near the valence-band top, and at so high a charge, (+2/+1) may not lie in the gap at all, given the error of the correction for the cell's size.", "The remaining notes are on the crystal's structure and ground state.", "At its size, the gap in r²SCAN+rVV10 is typically 20 to 40% too narrow, by our tests, and can be under half the real one."]}, "run_times": {"this_property": ["Our DFT code, r²SCAN single point, 2 runs (2 atoms): 2 s (6×6×6 k-mesh) and 3 s (9×9×9 k-mesh) on 4 vCPUs (Intel Xeon).", "Our DFT code, r²SCAN single point with band energies, 3 runs (2 atoms): from 4 s (7×7×7 k-mesh, bands at 4 k-points) to 7 s (6×6×6 k-mesh, bands at 45 k-points) on 4 vCPUs, summing to 17 s.", "Our DFT code, HSE06 single point with band energies (2 atoms, 7×7×7 k-mesh, bands at 2 k-points): 11 s on 16 vCPUs (AMD EPYC).", "Our DFT code, r²SCAN DFPT Γ-point phonons, permittivity and Born charges with their ground state (2 atoms, 432 k-points, 2,000-point k-mesh for the density and further k-points of its own for the field's response): 14 s on 4 vCPUs (AMD EPYC).", "pydefect, finite-size charge corrections, 26 runs: 2 to 3 s each on 4 vCPUs (Intel Xeon), summing to 55 s.", "Its runs, timed or not, include those on the perfect crystal, and any on an element, but not those behind its hull of competing phases."]}}